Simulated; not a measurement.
{"formula": "YZrPSe", "space_group": "R3m", "property": "orbital make-up of the electronic states", "method": {"name": "r²SCAN, with Löwdin's projections of the states", "program": "our DFT code", "known_error": "In our tests on 61 crystals, our DFT code and VASP agreed within 0.05 eV on a centre and 1 point on a share nine times in ten, but another choice of orbitals often changes a share by 10 to 60% of itself, and typically moves a centre by 0.1 eV, or by 0.3 for an early metal's d and 0.7 for a metal's p."}, "notes": ["Our DFT code projects the states on free atoms' orbitals, made orthogonal by Löwdin's method, and our own script averages over energy, so counts and shares are approximate.", "A shell's centre is the mean energy of the middle 80% of its filled states, over all its element's atoms, and its marks are the means around their 10% and 90% points. Its count includes its share of the bonds, so a formally empty shell has one too.", "Energies are from the Fermi level, and states are counted down to −17 eV. A shell may have gaps between its marks, so its centre is a mean and needn't be a level. Weight in a distant band can pull a mark far out, and the centre too.", "Densities of states are of both spins, and are converged to about 5%, except beside narrow peaks and in dips. Those at the Fermi level are averaged over about 0.1 eV, so beside a steep edge they take in its tail.", "The rest of the states lies in shells that aren't named, such as most elements' outer s, or in no orbital, as between the atoms. Most metals' empty p shells aren't projected on, so their neighbours' counts and shares take in part of that weight.", "The d shell of Y is wide enough to take in part of the neighbours' states, so its weight in the filled states and at the Fermi level can be too high.", "These states are calculated without spin–orbit coupling, which would split Se 4p."], "structure": {"cell": {"a": 3.831, "c": 20.298}, "sites": [["Y", "3a", 0, 0, 0], ["Zr", "3a", 0, 0, 0.1883], ["P", "3a", 0, 0, 0.5878], ["Se", "3a", 0, 0, 0.7662]], "relaxed_in": "r²SCAN", "starting_structure": "a calculated one from the Alexandria database"}, "values": {"filled_shells": {"Y 4d": {"electrons_per_atom": 2.2, "centre_eV": null, "lower_mark_eV": null, "upper_mark_eV": -0.5}, "Zr 4d": {"electrons_per_atom": 3.0, "centre_eV": -3.33, "lower_mark_eV": null, "upper_mark_eV": -0.5}, "P 3p": {"electrons_per_atom": 3.8, "centre_eV": -3.91, "lower_mark_eV": -5.4, "upper_mark_eV": -2.9}, "Se 4p": {"electrons_per_atom": 4.6, "centre_eV": -4.55, "lower_mark_eV": -5.9, "upper_mark_eV": -3.0}}, "states_at_the_fermi_level_per_eV_per_atom": 0.27, "mean_states_per_eV_per_atom_in_ranges_from_the_fermi_level": {"−1.5 to 0 eV": 0.32, "−0.3 to 0 eV": 0.2, "0 to 0.3 eV": 0.34, "0 to 1.5 eV": 0.64}, "shares_at_the_fermi_level_percent": {"Zr 4d": 60, "Y 4d": 27, "Se 4p": 4, "P 3p": 3, "the rest": 6}, "states_at_the_fermi_level_per_eV_per_atom_of_its_element": {"Y 4d": 0.29, "Zr 4d": 0.65, "P 3p": 0.031, "Se 4p": 0.041}}, "ground_state": {"method": "r²SCAN", "program": "our DFT code", "energy_above_hull_meV_per_atom": 100, "magnetic_order": "none"}, "notes_on_the_results": {"notes": ["Part of Y 4d lies far down, among the s bands, which pull its lower mark down to −9.5 eV, and can pull its centre too, which comes out at −3.34 eV, so neither is given as a value.", "Part of Zr 4d lies far down, among the s bands, which pull its lower mark down to −8.0 eV, so that isn't given as a value.", "Within 1.5 eV of the Fermi level the density of states, per eV and atom and averaged over about 0.1 eV, is highest (0.86) at the upper end of that range. Within 1.5 eV of the Fermi level it is lowest (0.12) at the lower end of that range."]}, "run_times": {"this_property": ["Our DFT code, r²SCAN single point with density of states (4 atoms, 11×11×11 k-mesh, 20×20×20 k-mesh for the density of states): 37 s on 16 vCPUs (Intel Xeon)."]}}